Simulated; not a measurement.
{"formula": "Ga2Se3", "space_group": "Cc", "property": "lattice thermal conductivity", "of": {"temperature_K": 300}, "method": {"name": "the phonons' Boltzmann equation with three-phonon, four-phonon and isotope scattering, and wave-like tunnelling between branches, on forces from r²SCAN", "program": "Our DFT code, phono3py 4.13 and FourPhonon 1.3, with our own scripts for the force constants", "known_error": "In our test of r²SCAN near 300 K on 44 crystals that are bonded in three dimensions, it lay typically 13% above single crystals' measured values and 50% above polycrystals', and one in ten was off by a factor of 2."}, "notes": ["The conductivity is a mean over directions, for the perfect lattice as it is at 0 K, whether or not that survives to this temperature.", "The force constants were fitted to the forces in 142 randomly displaced supercells, with Born charges found by perturbation theory in our DFT code with r²SCAN.", "The strongest bonds set the cubic forces' share, which says little of a loosely held atom.", "The carriers' medians are weighted by the heat that each mode carries, and that of the free path needn't be the product of the other two. These medians follow whichever modes still carry the heat, so more scattering can raise them.", "Branches are counted from the lowest at each wavevector.", "The phonons' mesh has 990 wavevectors, and a listed mode's share of the heat is that of all its equivalent wavevectors together. The modes nearest Γ also stand for the longer waves that the mesh misses, so their shares, and those of the lowest frequencies, depend on the mesh.", "Tunnelling between branches is in the conductivity, and is left out of the shares of the heat and of the medians. Tunnelling isn't calculated again for any figure in grains, with one isotope or without four-phonon scattering.", "The grains' walls are taken to scatter every phonon.", "Wavevectors q are in the reciprocal axes of the conventional cell.", "The remaining notes are on the crystal's structure and ground state.", "The gap in r²SCAN is typically 20 to 30% too narrow, by our tests."], "caution": "The crystal's structure or ground state is in some doubt; see the notes after the results.", "structure": {"cell": {"a": 6.727, "b": 11.829, "c": 6.696, "beta": 108.6}, "sites": [["Ga", "4a", 0, 0.085, 0], ["Ga", "4a", 0.032, 0.2514, 0.5036], ["Se", "4a", 0.1342, 0.4146, 0.3631], ["Se", "4a", 0.145, 0.2565, 0.8898], ["Se", "4a", 0.1617, 0.0782, 0.3849]], "relaxed_in": "r²SCAN", "starting_structure": "a measured one from the Crystallography Open Database"}, "values": {"conductivity_W_per_m_K": 5.3, "conductivity_by_axis_W_per_m_K": {"a": 5.6, "b": 4.4, "c": 6.2}, "principal_conductivities_W_per_m_K": [4.4, 4.9, 6.4], "isotopically_pure_conductivity_W_per_m_K": 5.4, "conductivity_in_100_nm_grains_W_per_m_K": 2.9, "lattice_thermal_diffusivity_mm2_per_s": 3.4, "isochoric_heat_capacity_MJ_per_m3_K": 1.55, "heat_carriers": {"median_free_path_nm": 81, "median_speed_km_per_s": 1.9, "median_lifetime_ps": 39, "percent_of_heat_capacity_that_carries_half_the_heat": 1.2}, "frequency_below_which_heat_is_carried_cm-1": {"50%": 37, "90%": 82}, "percent_of_heat_by_frequency_cm-1": {"0 to 20": 18, "20 to 30": 19, "30 to 40": 19, "40 to 50": 20, "50 to 60": 9, "60 to 70": 3, "70 to 80": 2, "80 to 90": 4, "90 to 100": 2, "over 100": 4}, "percent_of_heat_by_branch": {"1": 34, "2": 27, "3": 23, "4": 2, "5": 1, "6": 1, "7 to 30": 12}, "modes_that_carry_the_most_heat": [{"branch": 1, "at": "q = (0, 1/5, 1/11)", "equivalent_wavevectors": 4, "frequency_cm-1": 14, "speed_km_per_s": 2.4, "lifetime_ps": 150, "percent_of_heat": 1.7}, {"branch": 3, "at": "q = (0, 1/5, 1/11)", "equivalent_wavevectors": 4, "frequency_cm-1": 26, "speed_km_per_s": 3.5, "lifetime_ps": 66, "percent_of_heat": 1.7}, {"branch": 3, "at": "q = (0, 1/5, 0)", "equivalent_wavevectors": 2, "frequency_cm-1": 19, "speed_km_per_s": 3.2, "lifetime_ps": 120, "percent_of_heat": 1.5}, {"branch": 3, "at": "q = (1/9, 0, −1/11)", "equivalent_wavevectors": 2, "frequency_cm-1": 21, "speed_km_per_s": 3.2, "lifetime_ps": 120, "percent_of_heat": 1.5}, {"branch": 3, "at": "q = (1/9, 1/5, 0)", "equivalent_wavevectors": 4, "frequency_cm-1": 27, "speed_km_per_s": 3.3, "lifetime_ps": 65, "percent_of_heat": 1.5}, {"branch": 1, "at": "q = (1/9, 1/5, 0)", "equivalent_wavevectors": 4, "frequency_cm-1": 15, "speed_km_per_s": 2.3, "lifetime_ps": 110, "percent_of_heat": 1.2}, {"branch": 3, "at": "q = (1/9, 0, 0)", "equivalent_wavevectors": 2, "frequency_cm-1": 22, "speed_km_per_s": 3.6, "lifetime_ps": 72, "percent_of_heat": 1.2}, {"branch": 2, "at": "q = (1/9, 0, 0)", "equivalent_wavevectors": 2, "frequency_cm-1": 11, "speed_km_per_s": 2.1, "lifetime_ps": 210, "percent_of_heat": 1.2}], "heat_capacity_weighted_anharmonic_linewidth_percent_of_frequency": 0.97, "cubic_forces_at_classical_thermal_displacements_percent_of_harmonic": 18, "four_phonon_percent_of_heat_carrying_phonons_scattering": 10, "tunnelling_percent_of_conductivity": 2}, "measured": ["Measured on Ga2Se3 (sphalerite, F-43m): thermal conductivity 0.51 W/(m K) (300 K, lattice part).", "Measured on Ga2Se3 (α, F-43m): thermal conductivity 0.51 W/(m K) (300 K).", "Measured on Ga2Se3 (defect zinc blende, F-43m): thermal conductivity 0.51 W/(m K) (lattice part).", "Measured on Ga2Se3 (phase not stated): thermal conductivity 0.005 W/(cm K) (298 K, lattice part).", "Measured on Ga2Se3 (phase not stated): thermal conductivity 0.5 W/(m K) (298 K)."], "ground_state": {"method": "r²SCAN", "program": "our DFT code", "energy_above_hull_meV_per_atom": 0, "magnetic_order": "none"}, "notes_on_the_results": {"notes": ["The direction of the lowest principal value lies along b.", "The conductivity would be 12% higher without four-phonon scattering, and unchanged in the relaxation-time approximation.", "Our own correction for the longest sound waves, which phono3py's mesh samples poorly, gives 11% of the conductivity.", "A separate calculation of its harmonic spectrum, by frozen waves, found no imaginary mode at its own wavevectors.", "The remaining notes are on the crystal's structure and ground state.", "Only estimates put some other structures of this formula higher, so one may still be lower. They rest partly on a stored DFT result in VASP's r²SCAN, shifted by a fit to the scale of our DFT code's r²SCAN, and partly on a structure that a learned potential relaxed, and DFT didn't."]}, "run_times": {"this_property": ["Drawing of randomly displaced supercells: 1 s on 4 vCPUs (Intel Xeon).", "Our DFT code, r²SCAN single point, 128 runs: from 11 s (30 atoms, 2×2×2 k-mesh) to 3.6 min (50 atoms, 6 k-points) on 4 vCPUs, summing to 1.8 h.", "Our DFT code, r²SCAN single point, 18 runs: from 9 s (50 atoms, 6 k-points) to 51 s (50 atoms, 9 k-points) on 16 vCPUs, summing to 6.1 min.", "Our DFT code, r²SCAN DFPT permittivity and Born charges with their ground state (10 atoms, 4×4×4 k-mesh, 6×6×6 k-mesh for the density and further k-points of its own for the field's response): 11 min on 4 vCPUs (Intel Xeon Platinum 8175M).", "phono3py and FourPhonon, phonon Boltzmann transport with three-phonon scattering and randomly sampled four-phonon processes, after a fit of force constants to given forces (10 atoms, 990 three-phonon q-points): 6.3 min on 16 vCPUs (AMD EPYC).", "Together these used 11 vCPU-hours."]}}